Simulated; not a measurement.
{"title": "HCl turning OH into H₂O, on hydroxylated rutile SnO₂(110), with 4.7 terminal OH and 4.7 bridging OH per nm²", "sort": "an anion's removal by an acid", "process": "chemical etching, by neutral molecules or atoms in a vacuum, with no ions, light or solvent", "equation": "*Sn + *OH + HCl(g) → *Sn–Cl + H₂O(g)", "notation": "A star marks an atom that is bound to the rest of the solid, a dot a dangling bond, and (g) one molecule or atom in the gas.", "surface": "hydroxylated rutile SnO₂(110), with 4.7 terminal OH and 4.7 bridging OH per nm².", "molecules": ["HCl, hydrogen chloride"], "series": [{"series": "A molecule parts over two of the surface's atoms (the proton's relay: none; the surface: hydroxylated rutile SnO₂(110), with 4.7 terminal OH and 4.7 bridging OH per nm²; the atoms to which its halves are drawn: Sn and OH)", "what_changes": "the etchant", "here": "HCl"}, {"series": "A molecule parts over two of the surface's atoms (the etchant: HCl; the surface: hydroxylated rutile SnO₂(110), with 4.7 terminal OH and 4.7 bridging OH per nm²; the atoms to which its halves are drawn: Sn and OH)", "what_changes": "the proton's relay", "here": "none"}, {"series": "A molecule parts over two of the surface's atoms (the etchant: HCl; the proton's relay: none; the atoms to which its halves are drawn: a cation and OH)", "what_changes": "the surface and its site", "here": "hydroxylated rutile SnO₂(110), with 4.7 terminal OH and 4.7 bridging OH per nm²; Sn and OH"}], "method": {"slab": "The slab was cut from the bulk crystal, with 4 trilayers, of which the lowest 2 are held. Water was split on it, at places that were sought with the learned potential PET-MAD and ranked in r²SCAN+rVV10. Its back has the same ending, which is held too. For this record DFT relaxed all but the 90 held atoms of the slab's 180 (Sn₄₈H₂₄O₁₀₈), in a periodic cell of 11.71 by 11.71 Å at 70° (1.29 nm²) that is 30 Å high.", "dft": "Plane-wave PAW DFT in our DFT code, with a cutoff of 540 eV (around which the plane waves fade out), the Γ point alone, Gaussian smearing of 0.01 eV and a dipole correction. Each gas is one molecule in a box, at the same cutoff. Structures were converged on r²SCAN+rVV10's own forces, to 0.03 eV/Å unless a doubt says otherwise, by our optimiser, in which a learned potential only chooses the next point. Each energy is then a single point with a search for lower electronic states, magnetic ones included. The values in HSE06-D3(BJ), rev-vdW-DF2, RPBE and ωB97M-V are such single points on r²SCAN+rVV10's structures, and not those methods' own minima or saddles. RPBE has no dispersion term, so can put a state that dispersion binds, as it does a large adsorbed molecule, far too high. VASP 6.6.1 repeated r²SCAN+rVV10's single points, with its own PAW datasets and a cutoff of 600 eV.", "search": "Paths were searched with the potential PET-MAD (PET-MAD-S 1.6, learned from r²SCAN without spin), with D3(BJ) added. From 9 choices of reacting atoms it relaxed 156 poses with the bonds half made, tried to climb from 9 of them to saddles, and drove the bonds from 16 other starts, and found 15 paths, repeats included. The choices were of these sorts: over two bonded atoms; over two atoms that aren't bonded. 4 of the lowest paths were then tried in DFT. The record gives one that runs downhill from the gas if there is one, and otherwise the lowest, preferring those without side reactions. A lower path, or another reaction altogether, may exist. Any barrier between the gas and the path's start wasn't searched for in DFT. Beside those counts, a second search from 28 new starts, with another learned potential, offered DFT two further paths. The lowest product was also sought by a second search, from new starts.", "zero_point_terms": "They are harmonic, from the vibrations of 18 atoms at and around the reacting bonds, with all the others held.", "warnings": "The optimiser's points go through the program's interface for dynamics, which can warn of a trajectory's energy whenever the search jumps to an unrelated structure. A real change of electronic state at a given structure shows against its single point, and is then listed as a doubt."}, "known_errors": ["This sort of step hasn't been checked against measurements. Where 17 saddles from the same search were set against experiments, mostly for small molecules on silicon and metals, r²SCAN+rVV10's energy from the gas was off by 0.38 eV on average (70% of their mean size), and too low in 16.", "In a random 44 steps with a whole barrier, a harder search from another seed moved that by a mean 0.04 eV (3%), and lowered no highest saddle by over 0.05 eV, but in two it found only a barrier 0.3 or 0.5 eV (5 or 48%) higher. Of eight with a partial or stray path, it lowered one by 1.05 eV (75% of those barriers' mean). Of 11 with no barrier, it gave a saddle in one. ", "Energies are electronic ones, extrapolated to no smearing, with no zero-point, thermal or entropy terms and no spin–orbit coupling. They hold for this slab and coverage, and the slab's size wasn't varied for this case."], "doubts": ["Binding on this face changes with the number of layers. On the bare slab, split water is bound about 0.1 eV (6%) more weakly than with five or six.", "Some of these results are doubtful; see the notes after them."], "reacting_bonds": {"mechanism_searched": "The molecule's Cl goes to Sn. Its H goes to OH, which leaves as H₂O.", "site_and_mechanism": "over two atoms that aren't bonded", "bonds_to_form": ["Sn145–Cl181", "O171–H182"], "bonds_to_break": ["Cl181–H182"], "bonds_free_to_break_or_stay": ["O171–Sn140"]}, "outcome": "No saddle was found, and the barrier is unknown. A rough scan of the bonds' lengths rose 0.35 eV above both the path's start and the products apart.", "values": [{"quantity": "barrier", "definition": "No saddle was found, in r²SCAN+rVV10. The other methods didn't test that.", "eV": null}, {"quantity": "reaction energy", "definition": "The energy of the products apart less that of the reactants apart. It's negative where the step releases energy. The surface after was relaxed from this path's end, and may not be in its lowest form.", "eV": {"r²SCAN+rVV10": -0.39, "HSE06-D3(BJ)": -0.51, "rev-vdW-DF2": -0.35, "RPBE": -0.3, "ωB97M-V": -0.42, "r²SCAN+rVV10 in VASP": -0.37}, "agreement": "The slab's 4 methods with dispersion agree on the sign, and span 0.16 eV, or 41% of r²SCAN+rVV10's value. RPBE, without dispersion, has the same sign as r²SCAN+rVV10.", "zero_point_term_to_add_eV": {"r²SCAN+rVV10": 0.05}}], "states": {"about": "All of these are r²SCAN+rVV10's, unless a key names another method. An atom's number is its place in the cell, and a bonded neighbour is any atom within about 1.3 times the sum of the covalent radii, which at a saddle can be a mere contact. Energies count from the surface before the step, with any arriving gas far away. Stiff vibrations are the harmonic ones above 1300 cm⁻¹, of the atoms around the reacting bonds alone. A slab's gap and edges are those of the whole thin slab at its k-points, surface states and underside included, so they aren't the material's own. Where a molecule has no bound empty level, its LUMO is a state of its box. The dipole is the whole cell's, and is positive where its positive end is on top.", "in_order": [{"state": "the surface before the step", "is": "a minimum", "lengths_Å": {"O171–Sn140": 2.02}, "stiff_vibrations_per_cm": [2993, 3011, 3736], "bonded_neighbours_Å": {"Sn140": "O171 2.02, O124 2.06, O134 2.07, O138 2.08, O154 2.09, O152 2.09", "Sn145": "O134 2.04, O127 2.05, O131 2.05, O153 2.05, O160 2.10, O157 2.11", "O171": "H180 0.97, Sn140 2.02"}, "bader_charges_e": {"Sn140": 2.6, "Sn145": 2.62, "O171": -1.24}, "gap_eV": {"r²SCAN+rVV10": 2.29, "HSE06-D3(BJ)": 3.39}, "band_edges_from_the_vacuum_eV": {"r²SCAN+rVV10": {"highest_filled": -7.49, "lowest_empty": -5.2}, "HSE06-D3(BJ)": {"highest_filled": -8.39, "lowest_empty": -5.0}}, "dipole_e_Å": 0.0}, {"state": "the arriving gas", "is": "a molecule of HCl", "lengths_Å": {"Cl181–H182": 1.28}, "stiff_vibrations_per_cm": [2974], "bonded_neighbours_Å": {"Cl181": "H182 1.28", "H182": "Cl181 1.28"}, "bader_charges_e": {"Cl181": -0.29, "H182": 0.29}, "homo_lumo_gap_eV": {"r²SCAN+rVV10": 7.77, "HSE06-D3(BJ)": 8.29}}, {"state": "the path's start", "is": "a minimum", "energy_eV": -0.81, "lengths_Å": {"Sn145–Cl181": 3.91, "O171–H182": 1.03, "Cl181–H182": 1.82, "O171–Sn140": 2.11}, "stiff_vibrations_per_cm": [1610, 2475, 2786, 3256, 3274], "bonded_neighbours_Å": {"Sn140": "O124 2.04, O134 2.05, O138 2.06, O154 2.07, O152 2.07, O171 2.11", "Sn145": "O127 2.05, O153 2.05, O131 2.06, O160 2.06, O134 2.06, O157 2.10", "O171": "H180 0.99, H182 1.03, Sn140 2.11", "Cl181": "none", "H182": "O171 1.03"}, "bader_charges_e": {"Sn140": 2.62, "Sn145": 2.62, "O171": -1.25, "Cl181": -0.7, "H182": 0.62, "sum over the atoms from the gas": -0.09}, "gap_eV": {"r²SCAN+rVV10": 1.56, "HSE06-D3(BJ)": 2.35}, "dipole_e_Å": -0.44}, {"state": "the path's end", "is": "no minimum, but the point to which the atoms were dragged", "energy_eV": -0.03, "lengths_Å": {"Sn145–Cl181": 2.92, "O171–H182": 0.97, "Cl181–H182": 2.45, "O171–Sn140": 2.19}}, {"state": "the surface after the step", "is": "a minimum", "lengths_Å": {"Sn145–Cl181": 4.21}, "stiff_vibrations_per_cm": [3028, 3449], "bonded_neighbours_Å": {"Sn140": "O138 2.06, O124 2.06, O134 2.07, O154 2.08, O152 2.08, Cl181 2.43", "Sn145": "O127 2.05, O134 2.05, O153 2.05, O131 2.05, O157 2.10, O160 2.11", "Cl181": "Sn140 2.43"}, "bader_charges_e": {"Sn140": 2.54, "Sn145": 2.62, "Cl181": -0.62}, "gap_eV": {"r²SCAN+rVV10": 2.19, "HSE06-D3(BJ)": 3.23}, "band_edges_from_the_vacuum_eV": {"r²SCAN+rVV10": {"highest_filled": -7.61, "lowest_empty": -5.41}, "HSE06-D3(BJ)": {"highest_filled": -8.44, "lowest_empty": -5.21}}, "dipole_e_Å": -0.16, "other_bonds_since_the_reactants": "Sn140–Cl181 formed"}, {"state": "the leaving gas", "is": "a molecule of H₂O", "lengths_Å": {"O171–H182": 0.96}, "stiff_vibrations_per_cm": [1642, 3812, 3914], "bonded_neighbours_Å": {"O171": "H180 0.96, H182 0.96", "H182": "O171 0.96"}, "bader_charges_e": {"O171": -1.14, "H182": 0.57}, "homo_lumo_gap_eV": {"r²SCAN+rVV10": 7.22, "HSE06-D3(BJ)": 7.97}}]}, "structures": {"about": "Positions in Å of the reacting groups and the atoms that hold them, with the vacuum along +z. The minima and saddles are r²SCAN+rVV10's. The slab is periodic in its plane, so two bonded atoms may be printed a cell apart.", "the path's start": "O124 8.60 10.04 16.44; O127 9.17 14.76 17.16; O131 6.57 12.94 17.17; O134 9.06 12.07 18.45; O138 6.49 10.29 18.35; Sn140 8.54 10.09 18.48; Sn145 7.92 13.79 18.47; O152 10.60 9.96 18.68; O153 6.76 15.48 18.62; O154 7.98 8.10 18.56; O157 9.32 14.63 19.79; O160 6.60 12.89 19.77; O171 8.30 9.91 20.58; H180 7.45 9.44 20.75; Cl181 8.26 12.33 22.08; H182 8.31 10.76 21.16", "the surface after the step": "O124 8.60 10.02 16.46; O127 9.16 14.80 17.15; O131 6.54 12.96 17.17; O134 9.07 12.10 18.32; O138 6.49 10.30 18.36; Sn140 8.54 10.12 18.52; Sn145 7.92 13.79 18.44; O152 10.61 9.97 18.64; O153 6.76 15.47 18.65; O154 7.97 8.12 18.64; O157 9.33 14.57 19.79; O160 6.65 12.83 19.81; Cl181 8.41 10.44 20.93"}, "notes_on_the_results": {"doubts": ["The path's start is a minimum at -0.81 eV in r²SCAN+rVV10, in which Cl181–H182 parted already. No saddle was located for that, and the path covers only the way on from there.", "Another proposed path, which might be lower, came to nothing in DFT. What stays took another site."]}, "run_times": ["search for the step's paths with the learned potential PET-MAD and D3(BJ) (182 atoms): 7,326 s on 16 vCPUs (AMD EPYC).", "starts for a second search with the learned potential PET-MAD and D3(BJ) (182 atoms): 445 s on 8 vCPUs (Intel Xeon).", "searches for saddles and their ends with a learned potential, and not DFT (182 atoms): 65 s on one shared H100.", "single points on a second search's paths with the learned potential PET-MAD and D3(BJ) (182 atoms): 425 s on 4 vCPUs (AMD EPYC).", "r²SCAN+rVV10 relaxation in our DFT code, with the learned potential PET-MAD choosing the steps, 8 runs (179 to 182 atoms): 51 to 389 s each on 16 vCPUs (AMD EPYC, AMD EPYC 9755, Intel Xeon, Intel Xeon 6975P-C).", "r²SCAN+rVV10 single point in our DFT code, with a search for lower electronic states, 10 runs (179 to 182 atoms): 112 to 245 s each on 16 vCPUs (AMD EPYC, AMD EPYC 9755, Intel Xeon, Intel Xeon 6975P-C).", "r²SCAN+rVV10 relaxation of a molecule in our DFT code, with the learned potential PET-MAD choosing the steps, 2 runs (2 to 3 atoms): 11 to 36 s each on 8 vCPUs (AMD EPYC, Intel Xeon).", "r²SCAN+rVV10 single point of a molecule in our DFT code, with a search for lower electronic states, 2 runs (2 to 3 atoms): 15 to 25 s each on 8 vCPUs (AMD EPYC, AMD EPYC 9755).", "r²SCAN+rVV10 search for saddles and their ends in our DFT code, with the learned potential PET-MAD choosing the steps (182 atoms): 3,222 s on 16 vCPUs (Intel Xeon).", "search for the lowest product with the learned potential PET-MAD and D3(BJ) (182 atoms): 450 s on 16 vCPUs (AMD EPYC).", "first guesses at the step's saddles with the learned potential PET-MAD and D3(BJ) (182 atoms): 616 s on 16 vCPUs (AMD EPYC).", "relaxations with a learned potential, and not DFT (179 atoms): 23 s on one shared H100.", "checks of the proposed structures with the learned potential PET-MAD and D3(BJ) (182 atoms): 47 s on 8 vCPUs (AMD EPYC).", "relaxations with the learned potential PET-MAD and D3(BJ) (179 atoms): 97 s on 8 vCPUs (AMD EPYC).", "rev-vdW-DF2 single point in our DFT code, with a search for lower electronic states, 2 runs (179 to 180 atoms): 85 to 119 s each on 16 vCPUs (Intel Xeon).", "RPBE single point in our DFT code, with a search for lower electronic states, 2 runs (179 to 180 atoms): 47 to 108 s each on 16 vCPUs (AMD EPYC, AMD EPYC 9755).", "HSE06-D3(BJ) single point in our DFT code, with a search for lower electronic states, 2 runs (179 to 180 atoms): 570 to 837 s each on 16 vCPUs (AMD EPYC 9755, Intel Xeon).", "ωB97M-V single point in our DFT code, with a search for lower electronic states, 2 runs (179 to 180 atoms): 1,326 to 2,166 s each on 16 vCPUs (AMD EPYC 9755, Intel Xeon).", "rev-vdW-DF2 single point of a molecule in our DFT code, with a search for lower electronic states, 2 runs (2 to 3 atoms): 12 to 22 s each on 8 vCPUs (AMD EPYC, Intel Xeon).", "RPBE single point of a molecule in our DFT code, with a search for lower electronic states, 2 runs (2 to 3 atoms): 6 to 12 s each on 8 vCPUs (AMD EPYC, Intel Xeon).", "HSE06-D3(BJ) single point of a molecule in our DFT code, with a search for lower electronic states, 2 runs (2 to 3 atoms): 14 to 21 s each on 8 vCPUs (AMD EPYC, Intel Xeon).", "ωB97M-V single point of a molecule in our DFT code, with a search for lower electronic states, 2 runs (2 to 3 atoms): 33 to 68 s each on 8 vCPUs (AMD EPYC, Intel Xeon).", "rev-vdW-DF2 single points on 2 structures in our DFT code, with a search for lower electronic states (182 atoms): 332 s on 16 vCPUs (AMD EPYC 9755).", "RPBE single points on 2 structures in our DFT code, with a search for lower electronic states (182 atoms): 152 s on 16 vCPUs (Intel Xeon).", "HSE06-D3(BJ) single points on 2 structures in our DFT code, with a search for lower electronic states (182 atoms): 1,595 s on 16 vCPUs (AMD EPYC 9755).", "ωB97M-V single points on 2 structures in our DFT code, with a search for lower electronic states (182 atoms): 2,928 s on 16 vCPUs (Intel Xeon).", "r²SCAN+rVV10 force constants by finite differences in our DFT code, 3 runs (179 to 182 atoms): 917 to 2,056 s each on 16 vCPUs (AMD EPYC, Intel Xeon, Intel Xeon 6975P-C).", "r²SCAN+rVV10 force constants by finite differences in our DFT code, 2 runs (2 to 3 atoms): 27 to 106 s each on 8 vCPUs (AMD EPYC, Intel Xeon)."]}